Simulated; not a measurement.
{"formula": "WFe4Al", "space_group": "F-43m", "property": "plasma frequency and Fermi velocity", "method": {"name": "r²SCAN", "program": "The DFT code and BoltzTraP2 26.3.1", "known_error": "In our tests on 28 metals, its plasma frequencies missed the measured ones by 13% in the median and were mostly too high, most of all in the magnets Fe and FeSn, at 1.7 and 2.6 times the measured."}, "notes": ["BoltzTraP2 interpolated the bands from 104 irreducible k-points. The sums over the Fermi surface are at 300 K, without spin–orbit coupling. The plasma frequency is Drude's, unscreened. All electrons are taken to have one mean free path λ, which isn't calculated. Correlations that make electrons heavier are left out.", "These are the figures of the magnetic order that is given, and can change much with that order.", "The remaining notes are on the crystal's structure and ground state.", "r²SCAN puts the magnetic metals Cr, Fe and Co too low in energy beside many of their compounds, so one that has been made can seem unstable, most of all where that element is among its competing phases.", "r²SCAN can give a metal moments that are too large, or that the real one lacks, and can choose the wrong order."], "structure": {"cell": {"a": 6.718}, "sites": [["W", "4a", 0, 0, 0], ["Fe", "16e", 0.6249, 0.6249, 0.6249], ["Al", "4c", 0.25, 0.25, 0.25]], "relaxed_in": "r²SCAN", "starting_structure": "a calculated one from the Alexandria database"}, "values": {"plasma_frequency_eV": 3.09, "rms_fermi_velocity_1e5_m_per_s": 2.77, "resistivity_times_mean_free_path_1e-16_ohm_m2": 14.9, "spin_polarisation_of_current_percent": -13}, "ground_state": {"method": "r²SCAN", "program": "dft", "energy_above_hull_meV_per_atom": 171, "magnetic_order": "ferrimagnetic"}, "notes_on_the_results": {"notes": ["The mean plasma frequency is 2.03 eV for the majority spin and 2.33 eV for the minority spin, which add in squares. In these sums the two spins have 0.34 and 0.27 states per eV and atom, with root-mean-square velocities of 2.44 and 3.14 × 10⁵ m/s. With one relaxation time, the current's spin polarisation is 13%, in favour of the minority spin."]}, "run_times": {"this_property": ["r²SCAN single point with band energies, 2 runs (6 atoms, 11×11×11 k-mesh, spin-polarised): 31 s (bands at 45 k-points) and 41 s (bands at 104 k-points) on 4 vCPUs (Intel Xeon).", "r²SCAN single point with band energies (6 atoms, 11×11×11 k-mesh, bands at 320 k-points, spin-polarised): 12 s on 16 vCPUs (AMD EPYC).", "BoltzTraP2, band interpolation and Boltzmann transport, 2 runs (6 atoms, 9 bands): 7 s (45 irreducible k-points) and 9 s (104 irreducible k-points) on 4 vCPUs (AMD EPYC).", "Together these used 9.1 vCPU-minutes."]}}